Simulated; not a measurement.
{"formula": "Cu2ZnGa", "space_group": "Pmmn", "property": "electric field gradients and quadrupole couplings", "method": {"name": "r²SCAN", "program": "dft", "known_error": "In our tests on 74 crystals, 83 quadrupole couplings of various elements lay typically 10% from the measured ones, and within 25% four times in five, though small ones can be far off."}, "notes": ["The gradients are for atoms at rest. Vzz is the tensor's principal value of largest size. A coupling is the size of eQVzz/h, for the isotope's tabulated quadrupole moment Q (Stone, IAEA, INDC(NDS)-0833, 2021)."], "caution": "Some of these results are doubtful; see the notes after them.", "values": {"sites": {"Cu": {"Vzz_1e21_V_per_m2": 0.52, "asymmetry": 0.79, "Vzz_axis": "at 69° to its shortest bond (to Ga)", "isotope": "63Cu", "quadrupole_coupling_size_MHz": 2.76, "highest_NQR_line_MHz": 1.52}, "Zn": {"Vzz_1e21_V_per_m2": -0.31, "asymmetry": 0.94, "isotope": "67Zn", "quadrupole_coupling_size_MHz": 0.915, "highest_NQR_line_MHz": 0.244}, "Ga": {"Vzz_1e21_V_per_m2": -0.94, "asymmetry": 0.45, "isotope": "69Ga", "quadrupole_coupling_size_MHz": 3.88, "highest_NQR_line_MHz": 2.01}}}, "structure": {"origin_choice": 2, "cell": {"a": 4.203, "b": 5.388, "c": 4.52}, "sites": [["Cu", "4e", 0.25, 0.0007, 0.1738], ["Zn", "2a", 0.25, 0.25, 0.6834], ["Ga", "2b", 0.25, 0.75, 0.6873]], "relaxed_in": "r²SCAN", "starting_structure": "a calculated one from the Alexandria database"}, "ground_state": {"method": "r²SCAN", "program": "dft", "energy_above_hull_meV_per_atom": 23, "magnetic_order": "none"}, "notes_on_the_results": {"notes": ["At Cu, a coarser mesh of k-points changes the gradient by 5%.", "By Löwdin's projections, Cu's d orbitals hold 9.76 electrons, and dxy + dx²−y² − (dxz + dyz)/2 − dz² is 0.00, with z along the axis of Vzz. These counts move charge from anions to cations, so they compare only between sites with like neighbours, and to about 0.03 electron. A positive imbalance makes Vzz more positive, but uneven p orbitals, which aren't counted, often outweigh it.", "At Zn and Ga, a coarser mesh of k-points may change the gradient by up to a quarter, or by 0.04 × 10²¹ V/m² where it is small.", "Where the asymmetry is near 1, Vzz's sign and axis say little."]}, "run_times": {"this_property": ["r²SCAN single point with electric field gradients, 2 runs (8 atoms): 15 s (1,760 k-points) and 27 s (3,696 k-points) on 16 vCPUs (AMD EPYC).", "r²SCAN single point (8 atoms, 864 k-points): 35 s on 4 vCPUs (AMD EPYC).", "Together these used 14 vCPU-minutes."]}}